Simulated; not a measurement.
{"formula": "Eu3NbO6", "space_group": "P2_1/c", "property": "Mössbauer parameters", "of": {"nucleus": "151Eu"}, "method": {"name": "r²SCAN", "program": "dft", "known_error": "In our tests its isomer shifts missed 26 measured ones by 1.3 mm/s on average, of a range of 14."}, "notes": ["The parameters are for atoms at rest. Velocities are for the γ ray of 21.54 keV. The coupling is eQVzz, for the ground level's tabulated quadrupole moment Q of +903 mb (Stone, IAEA, INDC(NDS)-0833, 2021). A site's number counts its element's sites in the structure's order.", "The isomer shift is against EuF₃, from the density at the nucleus by a straight line that is fitted to the measured shifts of 26 sites. It spreads the shifts of Eu(II) about half as widely again as they are measured. For Eu(III) it has held only in oxides and a fluoride. Beside Cl and Br, r²SCAN left that ion partly divalent, and its shift 4 mm/s too low. We haven't compared this nucleus's calculated couplings with measured ones.", "Spin–orbit coupling is left out, which can move the gradients at and beside Eu. In our tests it moved some heavy elements' by next to nothing, and Bi's in Bi₂Se₃ by over half.", "The gradients are those of the magnetic state, whose order, uneven filling of the orbitals or slight distortion can give a site a gradient or an asymmetry that the structure's symmetry forbids.", "The remaining notes are on the crystal's structure and ground state.", "r²SCAN can make the volume of a compound of divalent Eu 5% too small.", "r²SCAN puts europium's filled 4f states too high, so the real gap may be much wider than r²SCAN's.", "r²SCAN can choose the wrong magnetic order, or give one to a crystal that really has none."], "caution": "The crystal's structure or ground state is in some doubt; see the notes after the results.", "structure": {"cell": {"a": 5.75, "b": 6.009, "c": 10.078, "beta": 124.76}, "sites": [["Eu", "2a", 0, 0, 0], ["Eu", "4e", 0.2633, 0.0567, 0.7456], ["Nb", "2d", 0.5, 0, 0.5], ["O", "4e", 0.1573, 0.0508, 0.274], ["O", "4e", 0.2732, 0.6786, 0.0546], ["O", "4e", 0.3983, 0.2233, 0.07]], "relaxed_in": "r²SCAN", "starting_structure": "a calculated one from the Materials Project"}, "values": {"sites": {"Eu1": {"isomer_shift_mm_per_s": -5.1, "quadrupole_coupling_mm_per_s": null}, "Eu2": {"isomer_shift_mm_per_s": -8.6, "quadrupole_coupling_mm_per_s": null}}, "mean_isomer_shift_mm_per_s": -7.4}, "ground_state": {"method": "r²SCAN", "program": "dft", "energy_above_hull_meV_per_atom": 0, "magnetic_order": "ferromagnetic", "kind_of_order_is_decided_in_this_method": false}, "notes_on_the_results": {"notes": ["At Eu1 the calculation gives a quadrupole coupling eQVzz of +7.06 mm/s, from Vzz = +5.61 at 72° to its shortest bond (to O) and η = 0.94, with Vzz in 10²¹ V/m².", "At Eu2 the calculation gives a quadrupole coupling eQVzz of −15.69 mm/s, from Vzz = −12.5 at 70° to its shortest bond (to O) and η = 0.86, with Vzz in 10²¹ V/m².", "No quadrupole coupling is given as a value, since the f shell isn't half full, and this calculation can't be relied on for which of its orbitals are filled.", "No hyperfine field is given, since in our tests at Eu and Gd its contact part was 3 to 8 times the whole measured field.", "The remaining notes are on the crystal's structure and ground state.", "Its Eu has a moment of about 6 μB, which marks it as trivalent, or nearly so. The real trivalent ion has no moment in its ground state, since its orbital moment, which is left out here, cancels its spin. r²SCAN also puts its one empty majority-spin 4f level at or just above the Fermi level, which closes any real gap or makes it far too narrow.", "The magnetic order is undecided, since the lowest states are too close to rank with confidence."]}, "run_times": {"this_property": ["r²SCAN single point with electric field gradients, 2 runs (20 atoms, spin-polarised): 3.0 min (288 k-points) and 6.5 min (672 k-points) on 16 vCPUs (AMD EPYC)."]}}